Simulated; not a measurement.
{"formula": "FrKTe5", "space_group": "Cm", "property": "electric field gradients and quadrupole couplings", "method": {"name": "r²SCAN+rVV10", "program": "dft", "known_error": "In our tests on 74 crystals, 83 quadrupole couplings of various elements lay typically 10% from the measured ones, and within 25% four times in five, though small ones can be far off."}, "notes": ["The gradients are for atoms at rest. Vzz is the tensor's principal value of largest size. A coupling is the size of eQVzz/h, for the isotope's tabulated quadrupole moment Q (Stone, IAEA, INDC(NDS)-0833, 2021). A site's number counts its element's sites in the structure's order.", "Spin–orbit coupling is left out, which can move the gradients at and beside Te. In our tests it moved some heavy elements' by next to nothing, and Bi's in Bi₂Se₃ by over half.", "We haven't compared a gradient at Fr with measurement, so the known error doesn't cover it.", "The remaining notes are on the crystal's structure and ground state.", "Nearly all the compounds of Fr from which the hull is built are copies of like elements' compounds, so a missing competing phase is likelier than usual.", "Without spin–orbit coupling, a narrow gap in r²SCAN+rVV10 of a compound of Sb, Te, Hg or Tl can be too wide as well as too narrow."], "caution": "Some of these results are doubtful; see the notes after them.", "structure": {"cell": {"a": 11.958, "b": 9.246, "c": 5.754, "beta": 117.47}, "sites": [["Fr", "2a", 0, 0, 0], ["K", "2a", 0.3653, 0, 0.7165], ["Te", "2a", 0.6821, 0, 0.3607], ["Te", "4b", 0.0927, 0.2679, 0.6058], ["Te", "4b", 0.2773, 0.2587, 0.1272]], "relaxed_in": "r²SCAN+rVV10", "starting_structure": "a guess, made by putting other elements into another crystal's structure, with its cell estimated from like compounds, by learned potentials and a fit to DFT's volumes"}, "values": {"sites": {"Fr": {"Vzz_1e21_V_per_m2": -11.2, "asymmetry": 0.2}, "K": {"Vzz_1e21_V_per_m2": -0.67, "asymmetry": 0.08, "Vzz_axis": "at 35° to its shortest bond (to Te)", "isotope": "39K", "quadrupole_coupling_size_MHz": 0.973, "highest_NQR_line_MHz": 0.487}, "Te1": {"Vzz_1e21_V_per_m2": -91.2, "asymmetry": 0.05}, "Te2": {"Vzz_1e21_V_per_m2": -60.8, "asymmetry": 0.99}, "Te3": {"Vzz_1e21_V_per_m2": 64.3, "asymmetry": 0.93}}}, "ground_state": {"method": "r²SCAN+rVV10", "program": "dft", "energy_above_hull_meV_per_atom": 19, "magnetic_order": "none"}, "notes_on_the_results": {"notes": ["Where the asymmetry is near 1, Vzz's sign and axis say little."]}, "run_times": {"this_property": ["r²SCAN+rVV10 single point with electric field gradients (7 atoms, 147 k-points): 55 s on 4 vCPUs (Intel Xeon)."]}}